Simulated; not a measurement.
{"formula": "Pt6CuZn10", "space_group": "P-31m", "property": "Bader charges", "method": {"name": "r²SCAN, with Bader's analysis of the density", "program": "our DFT code", "known_error": "In our tests on over 100 crystals, our DFT code's and VASP's mean charges of an element differed by 0.01 e in the median, and by about 0.3 e at most, in perchlorates, where our DFT code's match a calculation with all the electrons."}, "notes": ["A Bader charge is not an oxidation state: in a salt it's usually smaller, and in an alloy it also counts how the atoms share the space.", "Our own script averages the atoms' charges, and gives any maximum of the density on a bond between two like atoms of a non-metal or metalloid to those atoms.", "Electrons between the atoms, as in an electride, count as an atom's unless the density has a maximum there.", "The values leave out spin–orbit coupling."], "values": {"mean_charges_e": {"Pt": -0.94, "Cu": 0.26, "Zn": 0.54}, "mean_basin_volumes_Å3": {"Pt": 19.9, "Cu": 12.8, "Zn": 11.5}}, "structure": {"cell": {"a": 7.411, "c": 5.193}, "sites": [["Pt", "6k", 0.3565, 0, 0.1892], ["Cu", "1a", 0, 0, 0], ["Zn", "2c", "1/3", "2/3", 0], ["Zn", "2d", "1/3", "2/3", 0.5], ["Zn", "6k", 0.292, 0, 0.677]], "relaxed_in": "r²SCAN", "starting_structure": "a calculated one from the Alexandria database"}, "ground_state": {"method": "r²SCAN", "program": "our DFT code", "energy_above_hull_meV_per_atom": 89, "magnetic_order": "none"}, "run_times": {"this_property": ["Our DFT code, r²SCAN single point with Bader charges (17 atoms, 490 k-points): 32 s on 16 vCPUs (Intel Xeon)."]}}